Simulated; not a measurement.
{"formula": "SiO2", "space_group": "C2/m", "property": "elastic stiffness", "method": {"name": "r²SCAN, from the stresses under small strains with the atoms relaxed, at 0 K", "program": "dft", "known_error": "In our tests of r²SCAN on semiconductors and insulators without moments, the bulk modulus was typically 6% from the measured one (167 crystals), and the shear modulus 4%, mostly too high (57)."}, "notes": ["The remaining notes are on the crystal's structure and ground state.", "A real form can lie above another if it is made at high pressure or temperature. DFT can also misrank two forms, as r²SCAN puts rutile above anatase, and hcp Co above bcc.", "The gap in r²SCAN is typically 20 to 30% too narrow, by our tests."], "caution": "Some of these results are doubtful; see the notes after them.", "structure": {"cell": {"a": 10.447, "b": 15.105, "c": 8.938, "beta": 105.59}, "sites": [["Si", "8j", 0.0976, 0.1023, 0.3108], ["Si", "8j", 0.148, 0.2557, 0.1051], ["Si", "8j", 0.1958, 0.1025, 0.6702], ["O", "4e", 0.25, 0.25, 0], ["O", "4g", 0, 0.2745, 0], ["O", "4i", 0.1197, 0, 0.2728], ["O", "4i", 0.2373, 0, 0.7037], ["O", "8j", 0.0591, 0.122, 0.7166], ["O", "8j", 0.1541, 0.163, 0.1961], ["O", "8j", 0.1761, 0.1241, 0.4886], ["O", "8j", 0.1886, 0.3358, 0.228]], "relaxed_in": "r²SCAN", "starting_structure": "a measured one from the Crystallography Open Database"}, "values": {"bulk_modulus_GPa": null, "shear_modulus_GPa": null, "young_modulus_GPa": null, "poisson_ratio": null, "elastically_stable": null, "elastic_constants_GPa": null, "density_g_per_cm3": 1.76}, "measured": ["Measured on SiO2 (γ-tridymite (orthorhombic)): density 2.26 g/cm³ (293 K).", "Measured on SiO2 (phase not stated): density 2.65 g/cm³ (crystalline).", "Measured on SiO2 (amorphous, fused quartz fiber): density 2.2 g/cm³."], "ground_state": {"method": "r²SCAN", "program": "dft", "energy_above_hull_meV_per_atom": 21, "magnetic_order": "none"}, "notes_on_the_results": {"notes": ["A strain of about 1% moves atoms by up to 0.27 Å, too far for the stresses to be taken as linear in it, so there are no reliable elastic constants. The crystal is very soft along that motion, or unstable. Atoms of the site O5, counting that element's sites in the structure's order, move furthest, one of them roughly along [01−1], under the strain ε₂ = −1%, ε₄ = +1.5% (x along a and y in the plane of a and b).", "A linear fit to the stresses all the same gives, in GPa, C₁₁ = 90.5, C₁₂ = 37.8, C₁₃ = 51.7, C₂₂ = 75.3, C₂₃ = 53.1, C₃₃ = 82.1, C₄₄ = 21.9, C₅₅ = 37.4, C₆₆ = 31.2, C₁₅ = 1.9, C₂₅ = 2.0, C₃₅ = 1.6, C₄₆ = −8.0 (atoms relaxed under strains of about 1%, x along a and y in the plane of a and b). Hill's mean of those gives a bulk modulus of 58.7 GPa and a shear modulus of 23.0 GPa. These numbers may be far off, and don't count as results.", "The remaining notes are on the crystal's structure and ground state.", "The crystal lies 21 meV per atom above another structure of this formula, a measured one (COD 9005017) in space group P3_221."]}, "run_times": {"this_property": ["r²SCAN relaxation in a fixed cell for the elastic constants, 5 runs (36 atoms, 30 k-points): from 4 s (5 steps) to 6 s (14 steps) on one H100 GPU, summing to 25 s.", "r²SCAN relaxation in a fixed cell for the elastic constants, 3 runs (36 atoms, 30 k-points): from 32 s (10 steps) to 56 s (11 steps) on 16 vCPUs (AMD EPYC), summing to 2.2 min.", "Together these used 35 vCPU-minutes and 25 s of an H100."]}}